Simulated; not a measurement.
{"formula": "Rb3Ce2ZrS6", "space_group": "C2/m", "property": "plasma frequency and Fermi velocity", "method": {"name": "r²SCAN+rVV10", "program": "The DFT code and BoltzTraP2 26.3.1", "known_error": "In our tests on 28 metals, its plasma frequencies missed the measured ones by 13% in the median and were mostly too high, most of all in the magnets Fe and FeSn, at 1.7 and 2.6 times the measured."}, "notes": ["BoltzTraP2 interpolated the bands from 930 irreducible k-points. The sums over the Fermi surface are at 300 K, without spin–orbit coupling. The plasma frequency is Drude's, unscreened. All electrons are taken to have one mean free path λ, which isn't calculated. Correlations that make electrons heavier are left out.", "These are the figures of the magnetic order that is given, and can change much with that order.", "Where Ce's 4f states lie at the Fermi level, their correlation can make the real velocity and plasma frequency far lower.", "The remaining notes are on the crystal's structure and ground state.", "r²SCAN leaves the 4f electron of trivalent Ce at the Fermi level, which can make an insulator a metal. A partly filled 4f shell has several states in r²SCAN, and a calculation can end in one that is up to 0.1 eV per atom above the lowest.", "r²SCAN+rVV10 can give a metal moments that are too large, or that the real one lacks, and can choose the wrong order."], "caution": "Some of these results are doubtful; see the notes after them.", "structure": {"cell": {"a": 7.091, "b": 12.287, "c": 7.967, "beta": 107.32}, "sites": [["Rb", "2a", 0, 0, 0], ["Rb", "4g", 0, 0.3305, 0], ["Ce", "4h", 0, 0.1663, 0.5], ["Zr", "2d", 0, 0.5, 0.5], ["S", "4i", 0.2544, 0, 0.6965], ["S", "8j", 0.2208, 0.3443, 0.6953]], "relaxed_in": "r²SCAN+rVV10", "starting_structure": "a calculated one from the Alexandria database"}, "values": {"plasma_frequency_eV": 0.6, "rms_fermi_velocity_1e5_m_per_s": 1.2, "resistivity_times_mean_free_path_1e-16_ohm_m2": 179, "lowest_plasma_frequency_eV": 0.52, "highest_plasma_frequency_eV": 0.64, "resistivity_times_mean_free_path_along_best_axis_1e-16_ohm_m2": 155, "resistivity_times_mean_free_path_along_worst_axis_1e-16_ohm_m2": 236, "spin_polarisation_of_current_percent": 36}, "ground_state": {"method": "r²SCAN+rVV10", "program": "dft", "energy_above_hull_meV_per_atom": 47, "magnetic_order": "ferromagnetic", "kind_of_order_is_decided_in_this_method": false}, "notes_on_the_results": {"notes": ["The plasma frequency is 0.64 eV at 4° from the normal to the bc plane, 0.63 along b and 0.52 at 4° from c, with a root mean square of 0.60.", "The resistivity times λ is 155 × 10⁻¹⁶ Ω m² at 6° from the normal to the bc plane, 164 along b and 236 at 6° from c, with a harmonic mean of 179.", "The mean plasma frequency is 0.50 eV for the majority spin and 0.34 eV for the minority spin, which add in squares. In these sums the two spins have 0.22 and 0.04 states per eV and atom, with root-mean-square velocities of 1.07 and 1.78 × 10⁵ m/s. With one relaxation time, the current's spin polarisation is 36%, in favour of the majority spin.", "In this method it has few carriers, whose number rests on a slight overlap of the bands, so these figures are only rough.", "The remaining notes are on the crystal's structure and ground state.", "The magnetic order is undecided, since an order that lay near or below parallel spins in rougher runs has no final run on this structure."]}, "run_times": {"this_property": ["r²SCAN+rVV10 single point with band energies, 5 runs (12 atoms, 294 k-points, spin-polarised): from 49 s (bands at 127 k-points) to 2.1 min (bands at 386 k-points) on 16 vCPUs, summing to 6.1 min.", "BoltzTraP2, band interpolation and Boltzmann transport, 3 runs (12 atoms, 8 bands): from 3 s (386 irreducible k-points) to 5 s (930 irreducible k-points) on 4 vCPUs (AMD EPYC), summing to 12 s.", "Together these used 98 vCPU-minutes."]}}